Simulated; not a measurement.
{"formula": "TiOCl", "space_group": "Pmmn", "property": "the elastic constants, and the bulk, shear and Young's moduli", "method": {"name": "small strains, starting from the crystal as relaxed in MS2", "program": "VASP 6.6.1", "run_in": "MS2", "as_run": ["VASP strained the relaxed crystal, in MS2."], "in_general": "The cell is strained slightly along each independent direction, its atoms are relaxed, and the elastic constants are read from the stresses, in the ground state's own method and magnetic order. The moduli are Hill's means for a dense polycrystal at 0 K. They say how a perfect crystal gives at first, and nothing of when it yields or breaks. Our DFT code, VASP or ABINIT gives the forces and stresses, and our own scripts fit the constants to them. Outside our DFT code they also relax the atoms, and they correct VASP's stress for its cutoff."}, "notes": ["VASP strained the relaxed crystal, in MS2."], "caution": "Some of these results are doubtful; see the notes after them.", "values": {"bulk_modulus_in_GPa": null, "shear_modulus_in_GPa": null, "Young's_modulus_in_GPa": null}, "structure": {"origin_choice": 2, "cell": {"a": 3.393, "b": 3.776, "c": 8.485}, "sites": [["Ti", "2a", 0.25, 0.25, 0.1127], ["O", "2b", 0.25, 0.75, 0.0529], ["Cl", "2b", 0.25, 0.75, 0.6856]], "relaxed_in": "MS2", "starting_structure": "a measured one from the Crystallography Open Database"}, "notes_on_the_results": {"notes": ["Stiffness: no reliable result. A strained cell lies 0.4 meV per atom higher than it would if its stress were linear in the strain, so the stresses give no reliable elastic constants. That can happen where a strain lets an open shell's orbitals or spins settle into another state, or where the crystal is near an instability.", "A linear fit to the stresses all the same gives, in GPa, C₁₁ = 80.8, C₁₂ = 22.9, C₁₃ = 4.4, C₂₂ = 201, C₂₃ = 4.0, C₃₃ = 9.5, C₄₄ = 3.8, C₅₅ = 4.3, C₆₆ = 47.4 (atoms relaxed under strains of about 1%, x along a and y in the plane of a and b, averaged over magnetic domains). Hill's mean of those gives a bulk modulus of 24.2 GPa and a shear modulus of 17.8 GPa. These numbers may be far off, and don't count as results."]}, "run_times": {"this_calculation": ["The learned potential PET-OMat, finite-difference Hessian to precondition DFT's relaxation, 9 runs (12 atoms): 8 to 14 s each on 4 vCPUs (AMD EPYC), summing to 91 s.", "VASP, MS2 relaxation in a fixed cell for the elastic constants, 9 runs (12 atoms, 240 k-points, spin-polarised): from 13 min (2 steps) to 67 min (6 steps) on 32 vCPUs (AMD EPYC), summing to 4.4 h.", "VASP, MS2 single point for the elastic constants (12 atoms, 240 k-points, spin-polarised): 13 min on 16 vCPUs (AMD EPYC).", "Together these used 145 vCPU-hours."]}}